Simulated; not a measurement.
{"formula": "Cu8O7", "space_group": "Cm", "property": "surface energy and work function", "of": {"face": "(0 0 1)", "terminations": ["O, with O at 0.10 Å and 4 Cu at 0.59 Å beneath it as cut", "2 O, with 3 Cu at 0.57 Å beneath it as cut"]}, "method": {"name": "r²SCAN on a slab", "program": "dft", "known_error": "In our r²SCAN tests on four faces of Fe and Ni, work functions were 0.25 to 1.0 eV too low, and Fe's mean surface energy matched measurement; other magnets' are untested."}, "notes": ["The slab was started in the crystal's magnetic order, and no other was tried at the face.", "The surface stress is rough: in our test on one face of a metal, it went from 0.8 to 1.9 N/m with the mesh and the thickness.", "The moments are sizes, for each element's outermost atoms, however deep those lie. Each is within a sphere whose radius is about 0.4 of its atom's shortest bond, so a change in that bond at the face changes the value by that alone.", "The cut breaks 11.8 Cu–O (1.87 to 2.20 Å) and 8.8 Cu–Cu (2.88 Å) bonds per nm², for the two new faces together.", "The slab's two sides differ, so its energy and stress are their means, and any pair of numbers is in the order of the terminations.", "The slab is bare and stoichiometric. A learned potential (PET-OMat) chose its cut and starting positions, from which r²SCAN relaxed it, with its middle held. A reconstruction may have been missed, and no other thickness was tried.", "The remaining notes are on the crystal's structure and ground state.", "r²SCAN binds monovalent Cu in oxides too weakly against divalent Cu and the metal, by about 0.1 eV for each Cu atom in our test against measurement. So it makes Cu₂O unstable against CuO and Cu, though the real one is stable.", "Without a U, r²SCAN can turn an insulating oxide or halide with moments into a metal.", "r²SCAN can give a metal moments that are too large, or that the real one lacks, and can choose the wrong order."], "caution": "Some of these results are doubtful; see the notes after them.", "structure": {"cell": {"a": 11.775, "b": 5.762, "c": 5.724, "beta": 120.57}, "sites": [["Cu", "2a", 0, 0, 0], ["Cu", "2a", 0.2394, 0, 0.4792], ["Cu", "2a", 0.4833, 0, 0.0041], ["Cu", "2a", 0.7452, 0, 0.5123], ["Cu", "4b", 0.2365, 0.2459, 0.0183], ["Cu", "4b", 0.4941, 0.25, 0.5019], ["O", "2a", 0.0627, 0, 0.369], ["O", "2a", 0.2993, 0, 0.9114], ["O", "2a", 0.4199, 0, 0.6184], ["O", "2a", 0.5601, 0, 0.3906], ["O", "2a", 0.6704, 0, 0.1207], ["O", "2a", 0.8089, 0, 0.8906], ["O", "2a", 0.932, 0, 0.6249]], "relaxed_in": "r²SCAN", "starting_structure": "a calculated one from the Materials Project", "slab": {"atoms": 45, "thickness_A": 14.8, "surface_cell": {"a": 5.76, "b": 6.55, "gamma": 63.9}}}, "values": {"mean_surface_energy_J_per_m2": 0.8, "work_function_eV": [5.72, 5.32], "mean_tensile_surface_stress_averaged_over_directions_N_per_m": 0.7, "outer_atoms_move_out_from_slab_middle_A": [{"O": 0.51}, {"O": -0.18}], "moment_within_spheres_of_topmost_atoms_μB": [{"O": 0.42, "Cu": {"least": 0.08, "greatest": 0.44}}, {"O": 0.07, "Cu": 0.44}], "their_moment_within_spheres_in_the_crystal_μB": [{"O": 0.43, "Cu": 0.43}, {"O": 0.13, "Cu": 0.56}]}, "ground_state": {"method": "r²SCAN", "program": "dft", "energy_above_hull_meV_per_atom": 76, "magnetic_order": "ferrimagnetic", "kind_of_order_is_decided_in_this_method": false}, "notes_on_the_results": {"notes": ["Relaxing moves Cu atoms by up to 1.1 Å, so the values are of a face that has rearranged, and may no longer end as it was cut.", "Another cut of this face gives 0.91 J/m², as the mean of its two sides.", "The remaining notes are on the crystal's structure and ground state.", "The magnetic order is undecided, since the lowest states are too close to rank with confidence."]}, "run_times": {"this_property": ["The learned potential PET-OMat, first guess at the structure, which DFT may not use (15 atoms): 14 s on 4 vCPUs (AMD EPYC).", "The learned potential PET-OMat, screening and relaxations of candidate slabs, 5 runs: from 1.8 min (at most 108 atoms, 2 faces) to 10 min (at most 96 atoms, 13 faces) on 16 vCPUs, summing to 25 min.", "r²SCAN relaxation in a fixed cell, 5 runs (spin-polarised, cell with vacuum): from 2.3 min (45 atoms, 49 k-points, 5 steps) to 13 min (90 atoms, 25 k-points, 8 steps) on 16 vCPUs, summing to 27 min.", "r²SCAN single point, 9 runs (spin-polarised): from 2.9 min (45 atoms, 100 k-points, cell with vacuum) to 11 min (90 atoms, 49 k-points, cell with vacuum) on 16 vCPUs (AMD EPYC), summing to 39 min.", "Together these used 24 vCPU-hours.", "These runs were for 5 cuts of its faces together."]}}